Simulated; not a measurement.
{"formula": "SrPtRhO6", "space_group": "P312", "property": "magnetic ground state among collinear orders", "method": {"name": "r²SCAN", "program": "dft", "known_error": "On insulators without a U in our tests, it told rightly whether a magnet has a net moment or is an antiferromagnet in 124 of 135, missed measured ordered moments by 0.4 μB on average, and gave an order to 9 of 22 that really have none. Its competing phases and elements may have used one too. Put on one zero, their energies agreed within 0.13 meV per atom in nine of ten, but about one magnetic run in fifty ended in another state."}, "notes": ["The moments are spins alone, and a site's is that within a sphere whose radius is about 0.4 of its atom's shortest bond. That holds only a third to three quarters of a 4d or 5d ion's spin.", "The values with spin–orbit coupling rest on a further run, with no atom moved and the spins started along c. All the others leave it out.", "The ground state's two gaps alone don't show whether spin–orbit coupling has inverted the bands.", "The magnetic orders were compared without spin–orbit coupling, which is strong on Rh, and can change which is lowest."], "caution": "Some of these results are doubtful; see the notes after them.", "structure": {"cell": {"a": 5.207, "c": 5.342}, "sites": [["Sr", "1a", 0, 0, 0], ["Pt", "1d", "1/3", "2/3", 0.5], ["Rh", "1f", "2/3", "1/3", 0.5], ["O", "6l", 0.3732, 0.004, 0.3004]], "relaxed_in": "r²SCAN", "starting_structure": "a calculated one from the Alexandria database"}, "values": {"magnetic_order": "antiferromagnetic", "kind_of_order_is_decided_in_this_method": true, "net_moment_μB_per_formula_unit": 0.0, "site_moments_μB": {"Pt": [0.29, -0.29], "Rh": [0.91, -0.91], "O": [0.22, -0.22]}, "with_spin_orbit": {"sizes_of_spin_moments_μB": {"Pt": 0.26, "Rh": 0.88, "O": 0.2}}, "without_it_on_the_same_k_points": {"sizes_of_spin_moments_μB": {"Pt": 0.29, "Rh": 0.91, "O": 0.22}}, "list_of_orders": [{"order": "the ground state's order (spins opposed in none of the Rh–Rh pairs at 5.21 Å and all at 5.34 Å)", "energy_meV_per_magnetic_atom": -1.3}, {"order": "parallel spins", "energy_meV_per_magnetic_atom": 0}, {"order": "spins opposed in 2/3 of the Rh–Rh pairs at 5.21 Å and none at 5.34 Å", "energy_meV_per_magnetic_atom": 59}, {"order": "spins opposed in 2/3 of the Rh–Rh pairs at 5.21 Å and all at 5.34 Å", "energy_meV_per_magnetic_atom": 67}]}, "ground_state": {"method": "r²SCAN", "program": "dft", "energy_above_hull_meV_per_atom": 47}, "notes_on_the_results": {"notes": ["By their coarse meshes of k-points, the list's energies can be several meV off.", "Spins are parallel out to 5.21 Å, and opposed in all of the Rh–Rh pairs at 5.34 Å and in all at 7.46 Å. The spins form alternating (001) layers, 5.3 Å apart.", "This is the lowest state found from ten collinear starts. The list's distances and energies, per Rh, are from rougher runs with fewer k-points, on the structure relaxed from parallel spins. With the full k-points, and relaxed only where that promised a gain, this state lies 1.6 meV per Rh below parallel spins. Relaxing this order promised next to no gain, so its structure is the one to which the parallel start relaxed. The list leaves out the state without moments, which lies at +379.", "Without a U, the gap in r²SCAN of a compound with moments on an open d shell can be several times too narrow."]}}